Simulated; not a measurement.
{"formula": "Ga2S3", "space_group": "Cc", "property": "quasiparticle band gap", "method": {"name": "G₀W₀ from r²SCAN, without phonons or spin–orbit coupling, but for the values that name the coupling", "program": "dft", "known_error": "In our tests on 44 semiconductors without heavy atoms, none an oxide, G₀W₀ from r²SCAN missed the measured band gap by 0.15 eV on average, and was more often too wide."}, "notes": ["For the gap with spin–orbit coupling, each band edge is moved as the coupling moves it in r²SCAN.", "Excitons absorb light below this gap: by some tens of meV in a covalent semiconductor, by up to several tenths of an eV in an oxide, and by 1 to 4 eV where molecular ions or separate groups, such as NO₂⁻ or VO₄³⁻, hold them.", "The DFT code gives the quasiparticle levels, and our own scripts extrapolate them in plane waves and k-points and interpolate them onto a denser mesh of k-points.", "The remaining notes are on the crystal's structure and ground state.", "A crystal with this formula and space group has been made, but this one began from another, predicted structure, and needn't have the same arrangement of atoms."], "values": {"band_gap_eV": 3.51, "gap_type": "direct", "valence_top_at": "Γ", "conduction_bottom_at": "Γ", "least_direct_gap_eV": 3.51, "numerical_error_eV": 0.06, "quasiparticle_weight_at_valence_top": 0.76, "quasiparticle_weight_at_conduction_bottom": 0.8, "gap_between_the_same_states_in_r²SCAN_eV": 2.47, "gap_between_the_same_states_with_bare_exchange_eV": 9.4, "band_gap_with_spin_orbit_eV": 3.51, "least_direct_gap_with_spin_orbit_eV": 3.51}, "measured": ["Measured: band gap 3.2 eV.", "Measured: band gap 3.05 eV (monoclinic, single crystal, 300 K, thermoreflectance).", "Measured: band gap 3.4 eV.", "Measured: optical gap 3.44 eV (α, monoclinic)."], "structure": {"cell": {"a": 6.416, "b": 11.271, "c": 6.377, "beta": 108.69}, "sites": [["Ga", "4a", 0, 0.0841, 0], ["Ga", "4a", 0.0325, 0.2531, 0.5038], ["S", "4a", 0.1381, 0.413, 0.3655], ["S", "4a", 0.1489, 0.251, 0.8872], ["S", "4a", 0.1527, 0.0795, 0.3826]], "relaxed_in": "r²SCAN", "starting_structure": "a calculated one from the Materials Project"}, "ground_state": {"method": "r²SCAN", "program": "dft", "energy_above_hull_meV_per_atom": 0, "band_gap_eV": 2.46, "magnetic_order": "none"}, "notes_on_the_results": {"notes": ["On 27 k-points, with the screening and the empty bands cut off at 100 eV, G₀W₀'s gap is an unconverged 3.48 eV. Extrapolating the mesh, from 12 and 27 points, changes that by +0.03 eV. Extrapolating the basis, by runs with harder PAW files and cutoffs of up to 260 eV on a coarser mesh, and by a remainder that is fitted to higher cutoffs in small cells, changes it by 0.00 eV. The numerical error is about ±0.06 eV, mostly from the basis.", "Spin–orbit coupling changes r²SCAN's gap by under 0.02 eV."]}, "run_times": {"this_property": ["G₀W₀@r²SCAN quasiparticle energies with their ground state, 4 runs (10 atoms): from 12 s (3 k-points, 540 bands, 100 eV screening cutoff) to 65 s (3 k-points, 1,111 bands, 165 eV screening cutoff) on 4 vCPUs (Intel Xeon), summing to 2.4 min.", "G₀W₀@r²SCAN quasiparticle energies with their ground state, 2 runs (10 atoms): 32 s (3×3×3 k-mesh, 540 bands, 100 eV screening cutoff) and 72 s (3 k-points, 2,139 bands, 260 eV screening cutoff) on 16 vCPUs.", "r²SCAN single point with band energies (10 atoms, 36 k-points, bands at 11 k-points): 9 s on 4 vCPUs (Intel Xeon).", "r²SCAN+SOC single point with band energies (10 atoms, 36 k-points, with a search for the band edges over many further k-points): 13 s on 16 vCPUs (Intel Xeon).", "Together these used 41 vCPU-minutes."]}}